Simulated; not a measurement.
{"material": "Ta on ZnSe(110)", "family": "semiconductors under one contact", "design": {"semiconductor": "ZnSe", "face": "(110)", "contact": "Ta"}, "name": "Ta on ZnSe(110)", "semiconductor": "ZnSe", "semiconductor_face": "(110)", "contact": "Ta", "contact_structure": "bcc", "contact_space_group": "Im-3m", "spin": "none, so any magnetic order is left out", "terminating_element": null, "segregated_element": null, "method": "Periodic cells of alternating semiconductor and contact, each with two interfaces and its own orientation of the contact, which takes the strain. The learned potential PET-MAD chose each cell's endings and arrangement. Our DFT code then relaxed all but the semiconductor's middle in r²SCAN (PAW, 480 eV). A barrier joins r²SCAN's Fermi level to the bulk's HSE06 band edges through the electrostatic potential in that middle, with spin–orbit coupling in the valence edge. It and the interface energy are means of the cell's two interfaces. The interface energy is against the bulk semiconductor and the strained contact, whose strain energy is the learned potential's, at the chemical potentials given, which are in the middle of any range that is left free, and against the pure element for any added atoms. That with no reservoir has each cell at the potentials that favour it least, of those that the two crystals allow. A relaxation has settled once its forces are under 0.12 eV/Å and the next step promises under 0.03 eV, or once they are under 0.35 eV/Å and two steps have gained under 0.03 eV.", "check_against_measurements": {"summary": "The calculated electron barriers were compared with 84 published values, for cleanly laid metals and a few silicides on 16 semiconductors, and their difference between two semiconductors under one contact was 0.42 eV off (root mean square), or 0.38 eV without two partly finished cases. Diamond, SiC, GaN and ZnO were then set aside, as their barriers had been 0.6 to 1.2 eV off in separate checks of changing the contact, and on the other eleven it was 0.30 eV off, against 0.58 eV for predicting none, with barriers that were 0.16 eV too low on average, and nearly 0.4 eV on ZnS, ZnTe and CdTe. The difference between two contacts on one III–V crystal was worse than predicting none, and so was that between two nitrides or other such compounds on Si or Ge. On Ge, counting a later comparison, six of the seven contacts that were calculated under 0.35 eV measure 0.49 to 0.60. The ordered alloys, InAs, GaSb, AlSb, AlP, BP, BAs, BeTe, CdSe, the polar faces of CdS, compound contacts on any of these but Si and Ge, hole barriers, interface energies and the effect of changing the face are unchecked.", "properties": {"electron barrier": {"bar": "missed, with an error in a change of 0.42 eV, against a bar of 0.40 and 1.50 for predicting no change, once two partly finished cases are counted", "least_change_taken_as_resolved": "0.45 eV"}}, "failed": {"a barrier's change between two contacts on one III–V crystal": "an error in a change of 0.22 eV, against a bar of 0.40 and 0.17 for predicting no change", "a barrier's change between two nitrides or other such compounds on Si or Ge": "an error in a change of 0.36 eV, against a bar of 0.40 and 0.26 for predicting no change"}}, "notes": ["every interface is clean and at 0 K; the search lets the outer 3 to 4 Å of each crystal mix, which for a reactive metal can take up most or all of the contact, as that may be only 11 Å thick", "the search is short and can miss the lowest arrangement, and the barriers have no image lowering or band bending", "the k-mesh is shifted to leave out the zone's centre, so states at a band's very edge aren't sampled; a negative barrier means that the Fermi level lies in the band, and its size is rough", "VASP supplied the band edges' small steps from the k-mesh to the true extrema, and the spin–orbit shift"], "caution": "Some of these results are doubtful; see the notes after them.", "electron_barrier_eV": 0.67, "hole_barrier_eV": 1.62, "hse06_band_gap_eV": 2.29, "interface_energy_J_per_m2": 0.14, "interface_energy_with_no_reservoir_J_per_m2": 1.2, "values_are": "means over the cells", "cells_without_a_result": 0, "barrier_standard_error_eV": 0.39, "barrier_standard_error_is": "from these cells' scatter", "chemical_potentials_against_the_elements_eV": {"Zn": -0.85, "Se": -0.85, "Ta": 0.0}, "cells": [{"contact_face": "(100)", "contact_strains_percent": [5.0, -1.0], "area_angstrom2": 68.1, "formula": "Se42Ta48Zn33", "electron_barrier_eV": 0.28, "hole_barrier_eV": 2.01, "interface_energy_J_per_m2": 0.06, "rough_electron_barriers_at_the_semiconductors_upper_and_lower_faces_from_the_field_in_its_middle_eV": [0.33, 0.23], "k_mesh": [4, 4, 1], "largest_force_eV_per_angstrom": 0.069, "relaxation_settled": true, "thickest_mixed_layer_angstrom": 0.0, "contact_atoms": 48, "contact_atoms_over_3.6_angstrom_from_the_semiconductors": 27, "structure_from_the_learned_potential": {"lattice_angstrom": [[4.007, 5.667, 0.0], [-8.015, 5.667, 0.0], [-2.614, 3.76, 40.335]], "species": ["Ta", "Ta", "Ta", "Ta", "Ta", "Ta", "Ta", "Ta", "Ta", "Ta", "Ta", "Ta", "Ta", "Ta", "Ta", "Ta", "Ta", "Ta", "Se", "Se", "Se", "Se", "Se", "Se", "Se", "Se", "Zn", "Zn", "Zn", "Zn", "Zn", "Zn", "Se", "Se", "Se", "Se", "Se", "Se", "Zn", "Zn", "Zn", "Se", "Se", "Se", "Zn", "Zn", "Zn", "Se", "Se", "Se", "Zn", "Zn", "Zn", "Se", "Se", "Se", "Zn", "Zn", "Zn", "Se", "Se", "Se", "Zn", "Zn", "Zn", "Se", "Se", "Se", "Zn", "Zn", "Zn", "Se", "Se", "Se", "Zn", "Zn", "Zn", "Se", "Se", "Se", "Zn", "Zn", "Zn", "Zn", "Zn", "Zn", "Se", "Se", "Se", "Se", "Se", "Se", "Se", "Ta", "Ta", "Ta", "Ta", "Ta", "Ta", "Ta", "Ta", "Ta", "Ta", "Ta", "Ta", "Ta", "Ta", "Ta", "Ta", "Ta", "Ta", "Ta", "Ta", "Ta", "Ta", "Ta", "Ta", "Ta", "Ta", "Ta", "Ta", "Ta", "Ta"], "cartesian_positions_angstrom": [[-5.682, 7.724, -17.823], [-0.985, 8.665, -17.82], [-2.995, 5.824, -17.82], [-3.673, 10.565, -17.813], [1.67, 6.772, -17.79], [-0.323, 3.951, -17.784], [-3.336, 8.196, -16.296], [0.006, 1.586, -16.232], [-2.665, 3.473, -16.233], [-0.668, 6.315, -16.189], [-5.336, 5.366, -16.18], [2.017, 4.415, -16.182], [-1.012, 8.668, -14.677], [-2.995, 5.859, -14.68], [-3.666, 10.541, -14.677], [-5.652, 7.735, -14.671], [1.688, 6.797, -14.565], [-0.332, 3.936, -14.568], [-3.333, 8.198, -13.491], [0.102, 1.52, -13.411], [-2.765, 3.552, -13.409], [-0.656, 6.31, -13.371], [2.017, 4.425, -13.352], [-6.004, 7.182, -10.166], [1.998, 7.17, -10.166], [-2.007, 7.179, -10.133], [0.001, 0.384, -9.562], [-0.002, 6.038, -9.551], [-4.01, 6.046, -9.543], [-6.005, 8.461, -8.068], [-2.003, 2.789, -8.069], [-2.005, 8.471, -8.052], [-4.008, 9.898, -8.012], [-0.001, 4.216, -8.009], [-4.005, 4.222, -8.007], [-2.004, 7.084, -6.011], [-6.011, 7.084, -6.011], [-2.004, 1.417, -6.011], [-4.007, 5.667, -6.011], [-8.014, 5.667, -6.011], [0.0, 5.667, -6.011], [-4.007, 4.25, -4.007], [-4.007, 9.918, -4.007], [0.0, 4.25, -4.007], [-2.004, 8.501, -4.007], [-6.011, 8.501, -4.007], [-2.004, 2.834, -4.007], [-2.004, 7.084, -2.004], [-6.011, 7.084, -2.004], [-2.004, 1.417, -2.004], [-4.007, 5.667, -2.004], [-8.014, 5.667, -2.004], [0.0, 5.667, -2.004], [-4.007, 4.25, 0.0], [-4.007, 9.918, 0.0], [0.0, 4.25, 0.0], [-2.004, 8.501, 0.0], [-6.011, 8.501, 0.0], [-2.004, 2.834, 0.0], [-2.004, 7.084, 2.004], [-6.011, 7.084, 2.004], [-2.004, 1.417, 2.004], [-4.007, 5.667, 2.004], [-8.014, 5.667, 2.004], [0.0, 5.667, 2.004], [-4.007, 4.25, 4.007], [-4.007, 9.918, 4.007], [0.0, 4.25, 4.007], [-2.004, 8.501, 4.007], [-6.011, 8.501, 4.007], [-2.004, 2.834, 4.007], [-2.004, 7.084, 6.011], [-6.011, 7.084, 6.011], [-2.004, 1.417, 6.011], [-4.007, 5.667, 6.011], [-8.014, 5.667, 6.011], [0.0, 5.667, 6.011], [-4.005, 9.889, 8.004], [-4.004, 4.215, 8.008], [-0.009, 4.222, 8.01], [-6.012, 8.473, 8.049], [-2.005, 8.457, 8.071], [-2.005, 2.784, 8.07], [-3.994, 6.038, 9.547], [-0.002, 0.374, 9.549], [-0.014, 6.035, 9.565], [-6.0, 7.175, 10.121], [1.996, 7.162, 10.162], [-2.009, 7.19, 10.177], [2.488, 3.864, 13.212], [0.287, 1.163, 13.238], [-4.86, 4.802, 13.28], [-0.374, 5.868, 13.287], [-5.292, 7.202, 14.461], [-3.256, 10.083, 14.46], [2.026, 6.277, 14.465], [0.07, 3.487, 14.48], [-0.613, 8.172, 14.538], [-2.616, 5.341, 14.541], [-2.936, 7.692, 15.959], [-2.295, 2.988, 15.967], [2.389, 3.934, 16.029], [0.403, 1.082, 16.037], [-4.952, 4.869, 16.11], [-0.277, 5.815, 16.116], [-3.291, 10.056, 17.634], [0.061, 3.437, 17.638], [2.075, 6.289, 17.643], [-5.281, 7.24, 17.642], [-0.61, 8.173, 17.661], [-2.615, 5.34, 17.663], [-2.274, 2.98, 19.298], [0.401, 1.088, 19.279], [-4.954, 4.869, 19.287], [-0.272, 5.81, 19.288], [2.401, 3.922, 19.28], [-2.947, 7.708, 19.295], [-0.611, 8.18, 20.886], [2.07, 6.289, 20.876], [-3.274, 10.059, 20.886], [-2.616, 5.347, 20.888], [0.063, 3.449, 20.867], [-5.272, 7.23, 20.884]]}, "structure_relaxed_in_r2scan": {"lattice_angstrom": [[4.007, 5.667, 0.0], [-8.015, 5.667, 0.0], [-2.612, 3.752, 40.373]], "species": ["Ta", "Ta", "Ta", "Ta", "Ta", "Ta", "Ta", "Ta", "Ta", "Ta", "Ta", "Ta", "Ta", "Ta", "Ta", "Ta", "Ta", "Ta", "Se", "Se", "Se", "Se", "Se", "Se", "Se", "Se", "Zn", "Zn", "Zn", "Zn", "Zn", "Zn", "Se", "Se", "Se", "Se", "Se", "Se", "Zn", "Zn", "Zn", "Se", "Se", "Se", "Zn", "Zn", "Zn", "Se", "Se", "Se", "Zn", "Zn", "Zn", "Se", "Se", "Se", "Zn", "Zn", "Zn", "Se", "Se", "Se", "Zn", "Zn", "Zn", "Se", "Se", "Se", "Zn", "Zn", "Zn", "Se", "Se", "Se", "Zn", "Zn", "Zn", "Se", "Se", "Se", "Zn", "Zn", "Zn", "Zn", "Zn", "Zn", "Se", "Se", "Se", "Se", "Se", "Se", "Se", "Ta", "Ta", "Ta", "Ta", "Ta", "Ta", "Ta", "Ta", "Ta", "Ta", "Ta", "Ta", "Ta", "Ta", "Ta", "Ta", "Ta", "Ta", "Ta", "Ta", "Ta", "Ta", "Ta", "Ta", "Ta", "Ta", "Ta", "Ta", "Ta", "Ta"], "cartesian_positions_angstrom": [[-5.682, 7.74, -17.84], [-0.982, 8.663, -17.841], [-2.99, 5.833, -17.838], [-3.685, 10.571, -17.84], [1.676, 6.784, -17.83], [-0.33, 3.944, -17.828], [-3.331, 8.205, -16.308], [0.008, 1.588, -16.261], [-2.669, 3.482, -16.262], [-0.666, 6.314, -16.241], [-5.338, 5.37, -16.225], [2.01, 4.422, -16.231], [-1.01, 8.689, -14.724], [-3.014, 5.858, -14.729], [-3.654, 10.556, -14.72], [-5.654, 7.725, -14.722], [1.688, 6.803, -14.59], [-0.335, 3.936, -14.59], [-3.332, 8.205, -13.491], [0.095, 1.53, -13.424], [-2.758, 3.553, -13.416], [-0.659, 6.314, -13.412], [2.011, 4.428, -13.392], [-6.001, 7.175, -10.162], [2.001, 7.168, -10.156], [-2.004, 7.179, -10.124], [0.005, 0.376, -9.555], [0.0, 6.032, -9.548], [-4.007, 6.04, -9.532], [-6.008, 8.452, -8.086], [-2.004, 2.782, -8.086], [-2.008, 8.464, -8.066], [-4.01, 9.892, -7.995], [0.0, 4.212, -7.992], [-4.006, 4.215, -7.988], [-2.004, 7.084, -6.011], [-6.011, 7.084, -6.011], [-2.004, 1.417, -6.011], [-4.007, 5.667, -6.011], [-8.014, 5.667, -6.011], [0.0, 5.667, -6.011], [-4.007, 4.25, -4.007], [-4.007, 9.918, -4.007], [0.0, 4.25, -4.007], [-2.004, 8.501, -4.007], [-6.011, 8.501, -4.007], [-2.004, 2.834, -4.007], [-2.004, 7.084, -2.004], [-6.011, 7.084, -2.004], [-2.004, 1.417, -2.004], [-4.007, 5.667, -2.004], [-8.014, 5.667, -2.004], [0.0, 5.667, -2.004], [-4.007, 4.25, 0.0], [-4.007, 9.918, 0.0], [0.0, 4.25, 0.0], [-2.004, 8.501, 0.0], [-6.011, 8.501, 0.0], [-2.004, 2.834, 0.0], [-2.004, 7.084, 2.004], [-6.011, 7.084, 2.004], [-2.004, 1.417, 2.004], [-4.007, 5.667, 2.004], [-8.014, 5.667, 2.004], [0.0, 5.667, 2.004], [-4.007, 4.25, 4.007], [-4.007, 9.918, 4.007], [0.0, 4.25, 4.007], [-2.004, 8.501, 4.007], [-6.011, 8.501, 4.007], [-2.004, 2.834, 4.007], [-2.004, 7.084, 6.011], [-6.011, 7.084, 6.011], [-2.004, 1.417, 6.011], [-4.007, 5.667, 6.011], [-8.014, 5.667, 6.011], [0.0, 5.667, 6.011], [-4.016, 9.895, 7.993], [-4.014, 4.214, 7.99], [-0.015, 4.229, 8.001], [-6.02, 8.471, 8.066], [-2.017, 8.457, 8.084], [-2.011, 2.784, 8.087], [-4.013, 6.036, 9.541], [-0.019, 0.378, 9.558], [-0.022, 6.045, 9.572], [-6.016, 7.18, 10.117], [1.985, 7.184, 10.166], [-2.027, 7.192, 10.162], [2.508, 3.841, 13.209], [0.292, 1.148, 13.24], [-4.862, 4.799, 13.271], [-0.355, 5.852, 13.285], [-5.285, 7.195, 14.493], [-3.256, 10.062, 14.494], [2.04, 6.261, 14.498], [0.068, 3.466, 14.497], [-0.606, 8.161, 14.598], [-2.61, 5.329, 14.598], [-2.945, 7.694, 16.0], [-2.273, 2.968, 16.0], [2.399, 3.915, 16.053], [0.398, 1.083, 16.061], [-4.948, 4.859, 16.102], [-0.27, 5.801, 16.108], [-3.283, 10.069, 17.647], [0.075, 3.445, 17.649], [2.069, 6.27, 17.656], [-5.292, 7.222, 17.645], [-0.599, 8.164, 17.644], [-2.61, 5.33, 17.645], [-2.258, 2.971, 19.302], [0.391, 1.094, 19.292], [-4.949, 4.86, 19.309], [-0.268, 5.802, 19.311], [2.409, 3.915, 19.292], [-2.953, 7.713, 19.304], [-0.621, 8.18, 20.899], [2.067, 6.294, 20.877], [-3.258, 10.043, 20.893], [-2.615, 5.344, 20.893], [0.057, 3.445, 20.886], [-5.268, 7.221, 20.888]]}}, {"contact_face": "(110)", "contact_strains_percent": [-1.0, -1.0], "area_angstrom2": 45.4, "formula": "Se30Ta36Zn22", "electron_barrier_eV": 1.06, "hole_barrier_eV": 1.23, "interface_energy_J_per_m2": 0.23, "k_mesh": [6, 4, 1], "largest_force_eV_per_angstrom": 0.061, "relaxation_settled": true, "thickest_mixed_layer_angstrom": 0.0, "contact_atoms": 36, "contact_atoms_over_3.6_angstrom_from_the_semiconductors": 24, "structure_from_the_learned_potential": {"lattice_angstrom": [[0.0, 5.667, 0.0], [-8.015, 0.0, 0.0], [0.922, 4.042, 42.494]], "species": ["Ta", "Ta", "Ta", "Ta", "Ta", "Ta", "Ta", "Ta", "Ta", "Ta", "Ta", "Ta", "Se", "Se", "Se", "Se", "Se", "Se", "Zn", "Zn", "Zn", "Zn", "Se", "Se", "Se", "Se", "Zn", "Zn", "Se", "Se", "Zn", "Zn", "Se", "Se", "Zn", "Zn", "Se", "Se", "Zn", "Zn", "Se", "Se", "Zn", "Zn", "Se", "Se", "Zn", "Zn", "Se", "Se", "Zn", "Zn", "Se", "Se", "Zn", "Zn", "Zn", "Zn", "Se", "Se", "Se", "Se", "Se", "Se", "Ta", "Ta", "Ta", "Ta", "Ta", "Ta", "Ta", "Ta", "Ta", "Ta", "Ta", "Ta", "Ta", "Ta", "Ta", "Ta", "Ta", "Ta", "Ta", "Ta", "Ta", "Ta", "Ta", "Ta"], "cartesian_positions_angstrom": [[-7.077, 3.985, -17.786], [-7.007, 1.124, -17.693], [-1.687, 0.195, -17.646], [-1.698, 3.027, -17.656], [-4.373, -0.739, -17.637], [-4.33, 2.075, -17.661], [-5.804, 3.1, -15.584], [-0.315, -0.909, -15.335], [-0.322, 1.955, -15.349], [-3.051, 4.014, -15.269], [-2.998, 1.203, -15.24], [-5.674, 0.244, -15.223], [-4.614, 2.464, -13.55], [-1.397, 3.2, -13.464], [-7.489, 0.466, -13.379], [-3.914, -0.309, -13.278], [-2.006, 1.503, -10.164], [-6.017, 1.511, -10.135], [-0.007, 0.372, -9.565], [-4.01, 0.361, -9.59], [-2.005, 2.788, -8.086], [-6.004, 2.8, -8.072], [-0.003, 4.221, -8.001], [-4.004, 4.227, -8.006], [-6.011, 1.417, -6.011], [-2.004, 1.417, -6.011], [-4.007, 0.0, -6.011], [0.0, 0.0, -6.011], [-4.007, 4.25, -4.007], [0.0, 4.25, -4.007], [-2.004, 2.834, -4.007], [-6.011, 2.834, -4.007], [-2.004, 1.417, -2.004], [-6.011, 1.417, -2.004], [0.0, 0.0, -2.004], [-4.007, 0.0, -2.004], [0.0, 4.25, 0.0], [-4.007, 4.25, 0.0], [-6.011, 2.834, 0.0], [-2.004, 2.834, 0.0], [-6.011, 1.417, 2.004], [-2.004, 1.417, 2.004], [-4.007, 0.0, 2.004], [0.0, 0.0, 2.004], [-4.007, 4.25, 4.007], [0.0, 4.25, 4.007], [-2.004, 2.834, 4.007], [-6.011, 2.834, 4.007], [-2.004, 1.417, 6.011], [-6.011, 1.417, 6.011], [0.0, 0.0, 6.011], [-4.007, 0.0, 6.011], [-0.009, 4.226, 8.004], [-4.006, 4.227, 8.006], [-6.014, 2.804, 8.068], [-2.007, 2.789, 8.086], [-0.012, 0.385, 9.553], [-4.006, 0.386, 9.557], [-6.019, 1.512, 10.133], [-2.007, 1.519, 10.179], [-7.893, 2.855, 13.282], [-2.42, 4.992, 13.436], [-7.196, 5.752, 13.536], [-4.336, 2.065, 13.378], [-0.744, 4.215, 15.256], [-6.131, 2.314, 15.227], [-0.792, 1.365, 15.241], [-3.461, 6.252, 15.336], [-3.473, 3.443, 15.325], [-6.002, 5.133, 15.573], [-7.472, 6.146, 17.661], [-7.432, 3.294, 17.633], [-2.091, 5.191, 17.65], [-4.795, 1.425, 17.685], [-2.099, 2.358, 17.646], [-4.728, 4.232, 17.774], [-3.431, 6.127, 20.067], [-3.425, 3.287, 20.063], [-6.116, 2.358, 20.06], [-0.769, 1.41, 20.04], [-6.118, 5.196, 20.066], [-0.764, 4.239, 20.05], [-4.765, 1.395, 22.421], [-4.767, 4.233, 22.427], [-7.458, 3.303, 22.428], [-2.104, 2.354, 22.441], [-7.452, 6.13, 22.421], [-2.1, 5.183, 22.453]]}, "structure_relaxed_in_r2scan": {"lattice_angstrom": [[0.0, 5.667, 0.0], [-8.015, 0.0, 0.0], [0.931, 3.985, 42.732]], "species": ["Ta", "Ta", "Ta", "Ta", "Ta", "Ta", "Ta", "Ta", "Ta", "Ta", "Ta", "Ta", "Se", "Se", "Se", "Se", "Se", "Se", "Zn", "Zn", "Zn", "Zn", "Se", "Se", "Se", "Se", "Zn", "Zn", "Se", "Se", "Zn", "Zn", "Se", "Se", "Zn", "Zn", "Se", "Se", "Zn", "Zn", "Se", "Se", "Zn", "Zn", "Se", "Se", "Zn", "Zn", "Se", "Se", "Zn", "Zn", "Se", "Se", "Zn", "Zn", "Zn", "Zn", "Se", "Se", "Se", "Se", "Se", "Se", "Ta", "Ta", "Ta", "Ta", "Ta", "Ta", "Ta", "Ta", "Ta", "Ta", "Ta", "Ta", "Ta", "Ta", "Ta", "Ta", "Ta", "Ta", "Ta", "Ta", "Ta", "Ta", "Ta", "Ta"], "cartesian_positions_angstrom": [[-7.044, 4.047, -17.863], [-7.057, 1.221, -17.823], [-1.724, 0.255, -17.851], [-1.716, 3.08, -17.824], [-4.385, -0.679, -17.789], [-4.387, 2.153, -17.794], [-5.799, 3.198, -15.534], [-0.38, -0.686, -15.445], [-0.381, 2.149, -15.447], [-3.005, 3.98, -15.469], [-2.979, 1.117, -15.524], [-5.77, 0.33, -15.463], [-4.392, 2.167, -13.683], [-1.275, 3.538, -13.5], [-7.511, 0.747, -13.499], [-4.374, -0.667, -13.576], [-2.002, 1.497, -10.174], [-5.999, 1.515, -10.143], [0.006, 0.372, -9.568], [-4.001, 0.372, -9.543], [-1.996, 2.78, -8.097], [-6.007, 2.795, -8.077], [0.001, 4.221, -8.002], [-3.999, 4.215, -7.993], [-6.011, 1.417, -6.011], [-2.004, 1.417, -6.011], [-4.007, 0.0, -6.011], [0.0, 0.0, -6.011], [-4.007, 4.25, -4.007], [0.0, 4.25, -4.007], [-2.004, 2.834, -4.007], [-6.011, 2.834, -4.007], [-2.004, 1.417, -2.004], [-6.011, 1.417, -2.004], [0.0, 0.0, -2.004], [-4.007, 0.0, -2.004], [0.0, 4.25, 0.0], [-4.007, 4.25, 0.0], [-6.011, 2.834, 0.0], [-2.004, 2.834, 0.0], [-6.011, 1.417, 2.004], [-2.004, 1.417, 2.004], [-4.007, 0.0, 2.004], [0.0, 0.0, 2.004], [-4.007, 4.25, 4.007], [0.0, 4.25, 4.007], [-2.004, 2.834, 4.007], [-6.011, 2.834, 4.007], [-2.004, 1.417, 6.011], [-6.011, 1.417, 6.011], [0.0, 0.0, 6.011], [-4.007, 0.0, 6.011], [-0.004, 4.217, 7.992], [-4.004, 4.224, 8.001], [-6.009, 2.796, 8.077], [-2.006, 2.786, 8.092], [-0.01, 0.379, 9.534], [-3.999, 0.38, 9.561], [-6.018, 1.506, 10.137], [-1.999, 1.516, 10.175], [-7.427, 3.288, 13.545], [-2.545, 4.708, 13.461], [-7.456, 6.113, 13.648], [-4.328, 1.822, 13.469], [-0.815, 4.275, 15.433], [-6.064, 2.258, 15.434], [-0.846, 1.473, 15.498], [-3.44, 6.1, 15.416], [-3.439, 3.266, 15.405], [-6.039, 5.06, 15.495], [-7.448, 6.102, 17.761], [-7.452, 3.267, 17.756], [-2.104, 5.172, 17.79], [-4.779, 1.364, 17.788], [-2.099, 2.332, 17.82], [-4.792, 4.206, 17.826], [-3.447, 6.112, 20.207], [-3.444, 3.278, 20.17], [-6.133, 2.329, 20.159], [-0.774, 1.396, 20.125], [-6.121, 5.156, 20.131], [-0.758, 4.223, 20.162], [-4.783, 1.415, 22.565], [-4.77, 4.24, 22.537], [-7.46, 3.294, 22.527], [-2.131, 2.347, 22.536], [-7.458, 6.127, 22.489], [-2.115, 5.174, 22.574]]}}], "notes_on_the_results": {"notes": ["in cells 1 and 2 the two interfaces together are rich in the semiconductor's anions, as the search could choose among a face's endings and add atoms; a real contact with fewer to draw on could have another barrier", "the search could add or remove atoms at the chemical potentials given, as if from a reservoir, and the interface energy includes what that gained; had the two crystals been their only source, with pure elements left over, the same cells would give 1.20 J/m², or less if those elements reacted in turn", "the calculated gap is 0.2 to 0.4 eV narrower than the measured one"]}, "run_times": ["structure search with the learned potential PET-MAD, 4 runs (88 to 136 atoms): 367 to 550 s each on 16 vCPUs (AMD EPYC).", "r²SCAN relaxation in our DFT code, 2 runs (88 to 123 atoms): 318 to 338 s each on 16 vCPUs (AMD EPYC, Intel Xeon).", "r²SCAN single point in our DFT code (123 atoms): 1,355 s on 16 vCPUs (Intel Xeon).", "r²SCAN single point in our DFT code (88 atoms): 262 s on 16 vCPUs (Intel Xeon)."]}